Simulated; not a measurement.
{"material": "amorphous SiO₂/largely crystalline HfO₂ with an oxide layer of 75% La and 25% Zr", "family": "dipole layers between amorphous silica and largely crystalline hafnia", "design": {"dopant": "La", "codopant": "Zr", "share": 25}, "added_cations_1e14_per_cm2": {"La": 5.44, "Zr": 1.81}, "method": "Learned potentials made this structure. NEP89 quenched the two films, and PET-MAD relaxed them, and then, with every mass set to 25 u, melted the middle of the stack at 5000 K, held it at 3200 K for 4.5 ps, cooled it to 1400 K in 9 ps and then to 100 K, and relaxed it. r²SCAN at 500 eV (PAW, Γ point, dipole correction) then relaxed it for up to 12 steps, towards 0.12 eV/Å. Atoms tagged 0 stayed where the potentials put them, and those tagged 2 moved as one body. The undoped stacks' and crystalline oxides' values were calculated beforehand in the DFT code, with the same PAW files. A threshold shift is the vacuum step of a blank, which is the same stack with a layer of HfO₂, less this stack's.", "check_against_measurements": "This method missed its check: for six elements, differences between mean shifts were 0.32 V off, where 0.25 was allowed and predicting no change gives 0.44. That supports a large change's direction, and not its size. The other quantities are unchecked. No measured shift was compared for Zr.", "limits": "There is no silicon channel, gate metal or fixed charge, and the layer was put at the interface by hand. The potentials have no explicit long-range electrostatics. PET-MAD's energies favour large dipoles more than r²SCAN's do, so it probably exaggerates differences between layers. The slab's free faces can set its gap. The melt's height is fixed by an assumed volume for each oxide, which the added thickness mostly repeats.", "note": "This is one small glass. Its step scatters from glass to glass by 0.6 to 1.2 V, depending on the layer, so only the mean of many is a prediction. A state's shares are as the DFT code divides it among the atoms, and another division would give other shares.", "zero_of_the_shifts": "The blank only adds HfO₂ to HfO₂, which should shift nothing, yet its vacuum step lies 0.26 ± 0.05 V from that of the stack with no layer, for an unknown cause. So the zero of these shifts is unsure by about that much, and those from the blank were mostly more negative than the measured ones.", "threshold_shift_of_all_cells_V": {"mean": -0.582, "standard_error": 0.071, "cells": 128, "mean_from_the_stack_with_no_layer": -0.317}, "r2SCAN": {"vacuum_step_hafnia_less_silica_eV": -1.364, "slab_gap_eV": 4.289, "highest_filled_state_shares": {"O": 0.95, "Si": 0.01, "Hf": 0.01, "Zr": 0.0, "La": 0.03}, "lowest_empty_state_shares": {"O": 0.42, "Si": 0.0, "Hf": 0.52, "Zr": 0.05, "La": 0.02}, "threshold_shift_V": -0.56, "largest_force_left_eV_per_angstrom": 0.115, "dopants": {"La": {"effective_coordination_number": 5.31, "oxygen_bond_angstrom": 2.398, "share_of_its_oxygens_on_Si": 0.44, "share_of_its_oxygens_on_Hf": 0.56}, "Zr": {"effective_coordination_number": 6.1, "oxygen_bond_angstrom": 2.112, "share_of_its_oxygens_on_Si": 0.08, "share_of_its_oxygens_on_Hf": 0.75}}, "Si_O_Si_bridges": 43, "oxygens_on_one_Si": 10, "O_O_bonds": 0}, "structure_from_the_learned_potentials": {"cell_angstrom": [10.5, 10.5, 29.0], "elements": "O O O O O Si O Si O O O O Si O Si O Si O Si O O O O Si O Si Si Si O Si O O O Si O Si Si O Si Si O O Si O O Si O Si O O O O O O O Si Si O O O O Si O O O O O O Si O O Si O O O O Hf O Hf Hf Hf Hf O O O O O O O Hf O O O O O O Hf O Hf Hf O O O O O O Hf O O O O Hf O Hf O O O Hf O Hf O O O O Hf O O O O O Hf Hf Hf O O Hf Hf O O Hf O Hf Hf Hf O Zr La La Zr La O O O O La O La La O O O O O O O", "tags": "111010001010100110011111111010010001111111010010001100111010000001000010112111222221212221211121221211112122112121212222221122122212111112112112111111111111111111111", "positions_angstrom": [[4.77, 0.543, 10.508], [2.59, 7.366, 9.43], [4.602, 0.656, 13.888], [7.817, 4.798, 7.814], [10.14, 3.692, 11.942], [1.522, 1.25, 6.063], [5.402, 3.393, 7.557], [4.64, 0.647, 6.194], [6.587, 7.739, 11.538], [2.52, 8.545, 5.243], [3.865, 4.865, 9.566], [1.077, 5.396, 6.544], [5.691, 0.217, 9.191], [9.558, 6.74, 7.775], [8.636, 4.002, 6.657], [9.52, 0.866, 8.921], [2.844, 5.996, 10.271], [3.071, 0.876, 5.949], [10.462, 2.067, 8.416], [3.424, 6.418, 11.743], [2.166, 0.289, 14.521], [7.635, 6.947, 9.372], [3.39, 9.027, 11.889], [7.022, 6.344, 12.336], [8.347, 9.415, 10.354], [0.176, 4.232, 10.519], [2.992, 7.674, 12.723], [1.106, 8.886, 5.96], [4.002, 7.704, 14.055], [4.436, 5.568, 5.562], [0.708, 10.421, 5.5], [0.56, 2.925, 9.638], [4.964, 9.688, 5.56], [10.241, 6.297, 6.355], [1.336, 2.779, 5.457], [7.168, 8.29, 10.133], [3.115, 1.229, 13.586], [6.043, 9.12, 9.258], [3.361, 10.376, 11.015], [8.474, 0.519, 10.091], [1.453, 5.212, 10.592], [9.456, 5.038, 9.843], [2.011, 4.146, 6.09], [10.058, 1.869, 13.792], [1.316, 8.785, 7.587], [4.153, 4.334, 8.041], [6.348, 5.018, 11.732], [5.995, 3.208, 6.032], [0.04, 7.7, 5.577], [4.352, 5.691, 7.182], [3.181, 2.826, 13.96], [7.037, 1.059, 9.523], [7.597, 3.036, 5.927], [9.241, 5.176, 5.688], [2.696, 10.004, 9.547], [9.25, 2.444, 12.543], [5.229, 6.933, 14.829], [9.753, 3.099, 7.398], [4.735, 5.78, 15.83], [5.626, 4.54, 5.168], [3.855, 8.33, 7.482], [4.02, 8.399, 5.852], [4.667, 7.1, 5.116], [5.421, 1.825, 5.428], [1.115, 1.322, 7.608], [6.39, 6.462, 13.857], [2.792, 3.655, 7.443], [5.012, 0.698, 7.778], [2.661, 8.774, 8.504], [3.067, 4.83, 5.048], [2.734, 1.046, 11.967], [8.626, 5.834, 8.743], [7.814, 0.094, 18.208], [7.748, 8.077, 18.033], [2.254, 2.042, 23.951], [8.944, 1.303, 11.409], [3.96, 9.424, 19.763], [5.769, 5.509, 20.23], [7.504, 8.439, 23.524], [2.252, 5.853, 22.429], [0.504, 8.44, 23.527], [0.504, 3.189, 23.526], [7.504, 6.966, 22.136], [9.235, 8.27, 20.091], [0.503, 9.691, 21.942], [5.832, 0.353, 16.668], [0.504, 1.718, 22.136], [5.755, 7.294, 23.95], [0.504, 4.441, 21.944], [3.729, 3.717, 15.836], [9.252, 9.733, 23.897], [2.202, 0.322, 20.269], [2.082, 4.868, 15.75], [3.836, 0.348, 18.28], [9.253, 2.042, 23.95], [9.327, 0.32, 20.272], [4.004, 8.439, 23.527], [7.503, 1.717, 22.136], [2.198, 6.863, 18.656], [5.753, 5.853, 22.428], [9.759, 2.149, 16.585], [0.472, 5.401, 18.147], [5.749, 2.981, 19.964], [3.682, 5.457, 18.33], [2.253, 7.293, 23.952], [5.712, 8.355, 19.759], [5.753, 0.604, 22.426], [9.254, 7.292, 23.952], [5.8, 0.332, 20.132], [5.573, 3.401, 14.932], [4.002, 4.439, 21.945], [9.276, 6.822, 18.645], [7.503, 9.69, 21.94], [0.576, 3.89, 16.586], [4.002, 9.689, 21.943], [0.584, 0.297, 18.212], [2.251, 9.734, 23.9], [2.253, 0.604, 22.427], [0.504, 6.967, 22.137], [9.254, 0.604, 22.425], [5.754, 2.043, 23.951], [5.753, 4.485, 23.902], [0.483, 7.964, 18.256], [9.365, 5.613, 20.289], [7.504, 3.189, 23.527], [4.004, 1.717, 22.137], [2.098, 5.626, 20.312], [4.003, 6.966, 22.14], [7.501, 4.44, 21.943], [2.251, 4.484, 23.903], [4.117, 4.176, 19.81], [9.254, 5.854, 22.427], [7.498, 9.362, 19.814], [0.521, 2.87, 18.473], [2.426, 3.059, 19.952], [2.24, 1.633, 18.518], [5.77, 1.483, 18.392], [9.253, 4.482, 23.9], [3.636, 8.174, 17.981], [0.508, 9.461, 19.811], [5.754, 9.735, 23.9], [0.515, 4.239, 19.93], [7.442, 4.147, 19.795], [4.004, 3.189, 23.528], [5.86, 8.158, 15.79], [9.282, 1.637, 18.601], [4.023, 9.867, 15.81], [7.852, 2.924, 15.46], [7.527, 9.471, 16.324], [10.066, 6.663, 14.203], [9.182, 8.544, 15.528], [2.172, 2.38, 16.57], [1.494, 7.593, 13.263], [9.186, 3.082, 20.074], [5.683, 6.705, 18.0], [7.472, 2.67, 18.119], [10.463, 0.256, 15.298], [5.512, 3.171, 12.652], [8.614, 6.388, 12.59], [7.759, 5.415, 18.246], [8.114, 0.507, 15.307], [4.367, 2.932, 17.809], [2.254, 8.283, 20.112], [7.786, 2.92, 13.084], [9.62, 4.711, 15.518]]}, "structure_after_r2SCAN": {"cell_angstrom": [10.5, 10.5, 29.0], "elements": "O O O O O Si O Si O O O O Si O Si O Si O Si O O O O Si O Si Si Si O Si O O O Si O Si Si O Si Si O O Si O O Si O Si O O O O O O O Si Si O O O O Si O O O O O O Si O O Si O O O O Hf O Hf Hf Hf Hf O O O O O O O Hf O O O O O O Hf O Hf Hf O O O O O O Hf O O O O Hf O Hf O O O Hf O Hf O O O O Hf O O O O O Hf Hf Hf O O Hf Hf O O Hf O Hf Hf Hf O Zr La La Zr La O O O O La O La La O O O O O O O", "tags": "111010001010100110011111111010010001111111010010001100111010000001000010112111222221212221211121221211112122112121212222221122122212111112112112111111111111111111111", "positions_angstrom": [[4.768, 0.594, 10.468], [2.587, 7.376, 9.423], [4.656, 0.766, 13.61], [7.817, 4.798, 7.814], [10.172, 3.718, 11.904], [1.522, 1.25, 6.063], [5.402, 3.393, 7.557], [4.64, 0.647, 6.194], [6.562, 7.763, 11.492], [2.52, 8.545, 5.243], [3.87, 4.868, 9.561], [1.077, 5.396, 6.544], [5.703, 0.229, 9.176], [9.558, 6.74, 7.775], [8.636, 4.002, 6.657], [9.51, 0.852, 8.854], [2.86, 6.009, 10.253], [3.071, 0.876, 5.949], [10.462, 2.067, 8.416], [3.448, 6.447, 11.71], [2.284, 0.331, 14.397], [7.629, 6.945, 9.354], [3.406, 9.075, 11.802], [7.064, 6.34, 12.196], [8.362, 9.401, 10.305], [0.207, 4.238, 10.481], [3.03, 7.733, 12.645], [1.106, 8.886, 5.96], [4.099, 7.772, 13.921], [4.436, 5.568, 5.562], [0.708, 10.421, 5.5], [0.584, 2.915, 9.627], [4.964, 9.688, 5.56], [10.241, 6.297, 6.355], [1.336, 2.779, 5.457], [7.161, 8.299, 10.094], [3.14, 1.314, 13.422], [6.039, 9.134, 9.229], [3.352, 10.427, 10.944], [8.499, 0.5, 10.045], [1.474, 5.222, 10.577], [9.492, 5.028, 9.799], [2.011, 4.146, 6.09], [10.209, 1.86, 13.667], [1.316, 8.785, 7.587], [4.153, 4.334, 8.041], [6.374, 5.03, 11.584], [5.995, 3.208, 6.032], [0.04, 7.7, 5.577], [4.352, 5.691, 7.182], [3.22, 2.908, 13.776], [7.052, 1.059, 9.524], [7.597, 3.036, 5.927], [9.241, 5.176, 5.688], [2.694, 10.038, 9.491], [9.337, 2.419, 12.462], [5.316, 6.964, 14.663], [9.753, 3.099, 7.398], [4.781, 5.812, 15.636], [5.626, 4.54, 5.168], [3.855, 8.33, 7.482], [4.02, 8.399, 5.852], [4.667, 7.1, 5.116], [5.421, 1.825, 5.428], [1.115, 1.322, 7.608], [6.491, 6.442, 13.738], [2.792, 3.655, 7.443], [5.012, 0.698, 7.778], [2.661, 8.774, 8.504], [3.067, 4.83, 5.048], [2.662, 1.095, 11.839], [8.626, 5.834, 8.743], [7.942, 0.067, 17.964], [7.84, 8.055, 17.822], [2.373, 2.014, 23.698], [9.042, 1.277, 11.333], [4.062, 9.397, 19.514], [5.877, 5.484, 19.973], [7.623, 8.412, 23.271], [2.371, 5.826, 22.175], [0.622, 8.413, 23.273], [0.623, 3.161, 23.273], [7.623, 6.939, 21.883], [9.352, 8.246, 19.849], [0.622, 9.663, 21.688], [5.98, 0.442, 16.404], [0.623, 1.69, 21.883], [5.873, 7.267, 23.697], [0.623, 4.413, 21.69], [3.81, 3.781, 15.66], [9.37, 9.706, 23.644], [2.317, 0.297, 20.018], [2.115, 4.9, 15.533], [3.96, 0.34, 18.033], [9.371, 2.014, 23.696], [9.447, 0.292, 20.031], [4.123, 8.412, 23.274], [7.621, 1.689, 21.882], [2.309, 6.843, 18.403], [5.872, 5.825, 22.175], [9.856, 2.099, 16.393], [0.566, 5.378, 17.901], [5.863, 2.954, 19.757], [3.777, 5.426, 18.071], [2.372, 7.265, 23.699], [5.813, 8.345, 19.531], [5.871, 0.576, 22.172], [9.372, 7.265, 23.698], [5.92, 0.311, 19.895], [5.627, 3.414, 14.785], [4.12, 4.411, 21.692], [9.378, 6.805, 18.4], [7.622, 9.662, 21.687], [0.651, 3.864, 16.349], [4.12, 9.662, 21.69], [0.705, 0.268, 17.966], [2.37, 9.707, 23.647], [2.371, 0.576, 22.173], [0.622, 6.94, 21.884], [9.372, 0.577, 22.172], [5.872, 2.016, 23.698], [5.871, 4.457, 23.649], [0.596, 7.944, 18.014], [9.479, 5.602, 20.042], [7.622, 3.161, 23.273], [4.122, 1.689, 21.884], [2.213, 5.609, 20.059], [4.122, 6.938, 21.887], [7.62, 4.412, 21.69], [2.369, 4.456, 23.65], [4.229, 4.149, 19.559], [9.372, 5.826, 22.174], [7.612, 9.338, 19.57], [0.633, 2.84, 18.255], [2.539, 3.039, 19.723], [2.343, 1.62, 18.29], [5.863, 1.476, 18.18], [9.372, 4.455, 23.646], [3.737, 8.169, 17.745], [0.621, 9.428, 19.561], [5.873, 9.707, 23.646], [0.625, 4.228, 19.681], [7.554, 4.123, 19.551], [4.122, 3.161, 23.274], [5.967, 8.176, 15.612], [9.394, 1.62, 18.382], [4.159, 9.928, 15.592], [7.894, 2.843, 15.324], [7.636, 9.451, 16.11], [10.111, 6.611, 14.0], [9.286, 8.48, 15.373], [2.296, 2.404, 16.37], [1.546, 7.69, 13.215], [9.297, 3.069, 19.842], [5.794, 6.696, 17.795], [7.578, 2.644, 17.915], [10.567, 0.184, 15.116], [5.585, 3.132, 12.498], [8.661, 6.405, 12.362], [7.87, 5.394, 18.008], [8.242, 0.439, 15.044], [4.478, 2.938, 17.622], [2.365, 8.252, 19.875], [7.857, 2.87, 12.97], [9.665, 4.664, 15.318]]}, "run_times": ["melt and quench of 2 cells with the learned potential PET-MAD, 64 runs (165 atoms): 2,070 to 5,464 s each on 4 vCPUs (AMD EPYC, Intel Xeon).", "r²SCAN relaxation, 128 runs (165 atoms): 116 to 907 s each on 16 vCPUs (AMD EPYC, Intel Xeon).", "HSE06 single point, 4 runs (165 atoms): 551 to 879 s each on 16 vCPUs (AMD EPYC, Intel Xeon)."]}